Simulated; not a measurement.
{"formula": "Ca3GaN3", "space_group": "Cmcm", "property": "spin–orbit splittings at the band edges", "method": {"name": "r²SCAN with spin–orbit coupling", "program": "dft", "known_error": "In our tests on 11 semiconductors with no atom heavier than tellurium, r²SCAN's split-off energies were typically 5% under the measured ones (in Carrier and Wei, arXiv:cond-mat/0403409), while its gaps are usually too narrow, and its spin splittings have had only one test against measurement (Sakano et al., arXiv:1205.3005)."}, "notes": ["The bands, and so the gap, were made self-consistent with spin–orbit coupling, with no atom moved.", "The crystal has an inversion, which with time reversal keeps every level twofold, so no band's spins are split."], "caution": "The crystal's structure or ground state is in some doubt; see the notes after the results.", "structure": {"cell": {"a": 8.591, "b": 10.333, "c": 5}, "sites": [["Ca", "4c", 0, 0.1031, 0.25], ["Ca", "8g", 0.2305, 0.381, 0.25], ["Ga", "4c", 0, 0.6916, 0.25], ["N", "4c", 0, 0.8807, 0.25], ["N", "8g", 0.2047, 0.627, 0.25]], "relaxed_in": "r²SCAN", "starting_structure": "a calculated one from the Open Quantum Materials Database"}, "values": {"r²SCAN_gap_without_the_coupling_eV": 0.81, "r²SCAN_gap_with_the_coupling_eV": 0.81, "valence_top_at": "Γ", "conduction_bottom_at": "Γ", "valence_spin_splitting_meV": 0, "valence_spin_splitting_coefficient_α_eV_Å": 0, "conduction_spin_splitting_meV": 0, "conduction_spin_splitting_coefficient_α_eV_Å": 0}, "ground_state": {"method": "r²SCAN", "program": "dft", "energy_above_hull_meV_per_atom": 41, "magnetic_order": "none"}, "notes_on_the_results": {"notes": ["Without the coupling, neither edge is a threefold level that lies clear of the other bands, so no split-off energy is given.", "The remaining notes are on the crystal's structure and ground state.", "The crystal lies 41 meV per atom above another structure of this formula, one from the Materials Project in space group P6_3/m.", "At its size, the gap in r²SCAN is typically 20 to 40% too narrow, by our tests, and can be under half the real one."]}, "run_times": {"this_property": ["r²SCAN+SOC single point with band energies (14 atoms, 64 k-points, with a search for the band edges over many further k-points): 14 s on 16 vCPUs (AMD EPYC)."]}}